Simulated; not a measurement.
{"step": "BH2Cl* → BH2* + Cl*", "face": "Ir(111)", "about": "Part of a network of reactions for the thermal atomic layer deposition of Ir on itself. The slab was cut from the crystal at rev-vdW-DF2's lattice (a = 3.859 Å), and is 11.1 Å thick, with its lowest 67% of atoms held. In rev-vdW-DF2's tests of this slab with Cl, CO and an adatom, a finer k-mesh than the energies' moved an energy of adsorption by up to 0.02 eV (1.0%), a wider cell (where the site was the same) by 0.05 eV (2.3%), and more held layers by 0.06 eV (2.9%), where the percentages are of those energies' mean size.", "method": "Plane-wave PAW DFT in our DFT code. rev-vdW-DF2 made the structures and vibrations, from starts that learned potentials proposed, and r²SCAN+rVV10, optB88-vdW and RPBE are single points on those structures. optB88-vdW is close kin to rev-vdW-DF2, so their agreement shows little, and RPBE has no dispersion, so it binds large fragments too weakly. A star marks what is adsorbed. Each fragment is alone in its cell on a clean face, where a film that grows is crowded and rough. Energies are electronic, with no zero-point energy unless they say so. The slab is Ir96, with its lowest 64 atoms held, in a cell of 1.03 nm² by 27.5 Å, with a dipole correction. Its k-mesh is 2×2 shifted for structures and 3×3 shifted for energies, which are extrapolated from a Gaussian smearing of 0.2 eV. Each energy had a search for lower electronic states. rev-vdW-DF2's also tested for a magnet, and the other methods have spin only where it found one. Wavenumbers are with the slab held still, so by the reduced mass the stretch of a bond to one of its atoms is too low, by up to about half where that atom is much the lighter. Reactants and products are each at their lowest found, and apart, from runs that aren't among those timed here. Free molecules and solids were relaxed in rev-vdW-DF2 too, in cells and meshes of their own, and each method has one cutoff for them and the slab. Atoms count as bonded within 1.22 times the sum of their covalent radii plus 0.1 Å, and hollows of different stacking aren't told apart.", "search": "The learned potential PET-MAD began 18 scans and 40 guesses with the bonds half made, and refined the lowest, which it also tried at 24 other places. Another learned potential climbed from 32 copies of the lowest tops. A second search began from a low pose of BH2Cl* that DFT had relaxed, and DFT also tried pulling that apart. DFT tried 2 of the lowest paths, and a lower one may exist. Moves between sites and conformers are taken to be faster than the step. One calculator jumped between all these structures, which is the likely cause of any warning on its trajectory's energy.", "known_errors": ["Against 15 barriers of small molecules on Ru, Rh, Ir and NiAl, derived from measurements (three are those of functionals that match molecular beams, one of them RPBE), the mean absolute error was 0.41 eV (46% of the mean size) in rev-vdW-DF2, 0.50 (55%) in r²SCAN+rVV10, 0.35 (39%) in optB88-vdW and 0.16 (18%) in RPBE. On average rev-vdW-DF2 put the 7 from the gas 0.56 eV (77%) too low, the 5 splittings on the surface 0.29 eV (31%) too low and the 3 recombinations 0.28 eV (22%) too high. In rev-vdW-DF2, 29 differences between them of over 0.2 eV (0.87 on average) were 58% off, and 86% had the right sign. So rev-vdW-DF2 missed our pass mark (0.2 eV and 25%, with differences under 50% off and 85% right in sign). RPBE met it. Trends between faces are barely tested. No measured case had a halogen, a precursor or a large ligand, or was on Mo or a silicide.", "A random 162 steps were searched again on PET-MAD alone, about three times as hard and from another seed. In rev-vdW-DF2 its top was over 0.1 eV lower (about 14% of a typical barrier) in 24, and that much higher in 11. Only 10 of the lower ones were converged saddles that lead to the products, and those were at most 0.5 eV lower.", "As a test of the program alone, VASP made r²SCAN+rVV10 single points on the same structures for 1099 steps of smaller fragments without spin. Its barriers differed from our DFT code's by a mean 0.004 eV (0.6% of their mean size), and by at most 0.03."], "outcome": "The top is a saddle that was converged on DFT's forces, with a negative curvature along its mode. DFT relaxations from its two sides gave the structures before and after it. Those could stop at 0.05 eV/Å, so either may be a shelf and no true minimum.", "top_above_the_reactants_eV": {"r²SCAN+rVV10": 1.28, "optB88-vdW": 1.05, "RPBE": 1.24}, "top_above_the_free_molecule_eV": {"r²SCAN+rVV10": -1.15, "optB88-vdW": -0.86, "RPBE": 0.0, "signs": "too near zero to tell"}, "reaction_energy_eV": {"rev-vdW-DF2": -0.2, "r²SCAN+rVV10": -0.38, "optB88-vdW": -0.07, "RPBE": 0.0, "range": "0.38 eV, 234% of their mean size (0.31 eV without RPBE)", "signs": "too near zero to tell"}, "rates": {"about": "By transition-state theory, at kT/h over the highest in free energy of the top and the two sides, with no tunnelling, diffusion or count of equivalent paths. Where two fragments meet, a constant is per site, and is to be multiplied by both coverages. The adsorbate's atoms vibrate harmonically on a rigid slab, with imaginary modes and those under 50 cm⁻¹ raised to that, which understates the entropy of what is loosely bound.", "°C": [200, 300, 400], "forward": {"rev-vdW-DF2_zero_point_change_to_the_top_eV": 0.0, "rev-vdW-DF2_prefactor_over_the_top_at_300_°C_per_s": "3.9e+13", "log10_rate_constant_per_s": {"rev-vdW-DF2": [1.0, 3.3, 4.9], "r²SCAN+rVV10": [-0.1, 2.3, 4.1], "optB88-vdW": [2.3, 4.3, 5.7], "RPBE": [0.4, 2.7, 4.4], "range": [2.4, 2.0, 1.6], "range_without_RPBE": [2.4, 2.0, 1.6]}}, "backward": {"rev-vdW-DF2_zero_point_change_to_the_top_eV": 0.05, "rev-vdW-DF2_prefactor_over_the_top_at_300_°C_per_s": "6.0e+13", "log10_rate_constant_per_s": {"rev-vdW-DF2": [-1.5, 1.3, 3.2], "r²SCAN+rVV10": [-4.5, -1.2, 1.0], "optB88-vdW": [1.2, 3.4, 5.0], "RPBE": [0.1, 2.5, 4.2], "range": [5.7, 4.6, 4.0], "range_without_RPBE": [5.7, 4.6, 4.0]}}, "from_the_gas": {"about": "Of an ideal gas that is trapped at every collision, and then either leaves or takes this step, on 15 sites a nm².", "collisions_per_site_and_s_at_10_Pa": [12000.0, 11000.0, 9700.0], "log10_chance_per_collision": {"rev-vdW-DF2": [0.0, 0.0, 0.0], "r²SCAN+rVV10": [0.0, 0.0, 0.0], "optB88-vdW": [0.0, 0.0, 0.0], "RPBE": [-3.7, -3.5, -3.4], "range": [3.7, 3.5, 3.4], "range_without_RPBE": [0.0, 0.0, 0.0]}}}, "in_rev-vdW-DF2": {"apart": {"BH2Cl*": "B to 2 Ir; H to 1 Ir; Cl to 1 Ir", "BH2*": "B to 3 Ir; H to 1 Ir (×2)", "Cl*": "Cl to 3 Ir"}, "along_the_path": {"before": {"eV_against_the_top_on_the_structures_mesh": -0.03, "parting_B1–Cl4_Å": 2.07, "bonded": "B to 1 Ir; Cl to 2 Ir"}, "top": {"eV_against_the_top_on_the_structures_mesh": 0.0, "parting_B1–Cl4_Å": 2.6, "bonded": "B to 1 Ir; Cl to 2 Ir"}, "after": {"eV_against_the_top_on_the_structures_mesh": -1.67, "parting_B1–Cl4_Å": 4.74, "bonded": "B to 3 Ir; H to 1 Ir; Cl to 3 Ir"}}, "at_the_top": {"bonds_to_the_slab_Å": {"B1–Ir(s)": [2.07], "Cl4–Ir(s)": [2.48, 2.48]}, "own_bonds_Å": {"B1–H2": 1.21, "B1–H3": 1.21}, "bader_charge_e": -0.13, "bader_charges_e": {"B1": 1.37, "H2": -0.58, "H3": -0.58, "Cl4": -0.34}, "work_function_eV": {"clean": 5.75, "with_it": 5.71}, "d_band_centre_of_the_bonded_atoms_when_clean_eV": -2.13, "largest_move_of_a_slab_atom_Å": 0.09, "wavenumbers_cm-1": "53i 45 104 106 224 424 510 560 856 1058 2452 2547", "structure_Å": "B1 0.00 0.00 2.15; H2 -0.59 -0.86 2.75; H3 0.49 0.94 2.73; Cl4 2.24 -1.32 2.11; Ir(s) -0.01 -0.02 0.08; Ir(s) 2.78 -0.05 0.04; Ir(s) 1.41 -2.42 0.04"}}, "notes": ["Past the top further bonds part, to give BH* + Cl* + H*, so the path doesn't end at the equation's products, and any backward rate follows only from detailed balance.", "No barrier was sought between the gas and its adsorbed state."], "run_times": ["a search for a fragment's poses with the learned potential PET-MAD (100 atoms): 533 s on 16 vCPUs (Intel Xeon).", "a search for a step's saddles with the learned potential PET-MAD, 2 runs (100 atoms): 1,114 to 1,316 s each on 16 vCPUs (AMD EPYC, Intel Xeon).", "rev-vdW-DF2 search for a saddle and its ends in our DFT code, with the learned potential PET-MAD choosing the steps, 3 runs (100 atoms): 241 to 9,450 s each on 16 vCPUs (AMD EPYC, Intel Xeon).", "rev-vdW-DF2 relaxation of a slab in our DFT code (96 atoms): 58 s on 16 vCPUs (AMD EPYC).", "rev-vdW-DF2 single point on a slab in our DFT code, with a search for lower electronic states, 3 runs (96 to 100 atoms): 30 to 1,316 s each on 16 vCPUs (AMD EPYC, Intel Xeon).", "r²SCAN+rVV10 single point on a slab in our DFT code, with a search for lower electronic states, 2 runs (96 to 100 atoms): 206 to 306 s each on 16 vCPUs (AMD EPYC).", "optB88-vdW single point on a slab in our DFT code, with a search for lower electronic states, 2 runs (96 to 100 atoms): 52 to 140 s each on 16 vCPUs (AMD EPYC).", "RPBE single point on a slab in our DFT code, with a search for lower electronic states, 2 runs (96 to 100 atoms): 39 to 59 s each on 16 vCPUs (AMD EPYC).", "searches for saddles and their ends with a learned potential, and not DFT (100 atoms): 23 s on one shared H100.", "rev-vdW-DF2 force constants of an adsorbate by finite differences in our DFT code (100 atoms): 459 s on 16 vCPUs (AMD EPYC)."]}